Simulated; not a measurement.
{"formula": "Ag3CrO4F", "space_group": "P-43m", "property": "Bader charges", "method": {"name": "r²SCAN, with Bader's analysis of the density", "program": "our DFT code", "known_error": "In our tests on over 100 crystals, our DFT code's and VASP's mean charges of an element differed by 0.01 e in the median, and by about 0.3 e at most, in perchlorates, where our DFT code's match a calculation with all the electrons."}, "notes": ["A Bader charge is not an oxidation state: in a salt it's usually smaller, and in an alloy it also counts how the atoms share the space.", "Our own script averages the atoms' charges, and gives any maximum of the density on a bond between two like atoms of a non-metal or metalloid to those atoms.", "The remaining notes are on the crystal's structure and ground state.", "The gap in r²SCAN is typically 20 to 30% too narrow, by our tests."], "structure": {"cell": {"a": 5.033}, "sites": [["Ag", "3c", 0, 0.5, 0.5], ["Cr", "1a", 0, 0, 0], ["O", "4e", 0.1896, 0.1896, 0.1896], ["F", "1b", 0.5, 0.5, 0.5]], "relaxed_in": "r²SCAN", "starting_structure": "a calculated one, made by putting other elements into a structure from the Materials Project or the Crystallography Open Database and relaxing it with the learned potential PET-OMat"}, "values": {"mean_charges_e": {"Ag": 0.79, "Cr": 2.15, "O": -0.94, "F": -0.75}, "mean_basin_volumes_Å3": {"Ag": 18.5, "Cr": 7.2, "O": 13.3, "F": 11.6}}, "ground_state": {"method": "r²SCAN", "program": "our DFT code", "energy_above_hull_meV_per_atom": 12, "magnetic_order": "none"}, "run_times": {"this_property": ["Our DFT code, r²SCAN single point with Bader charges (9 atoms, 500 k-points): 9 s on 4 vCPUs (AMD EPYC)."]}}